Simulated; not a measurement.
{"formula": "Ag2CuAsSe4", "space_group": "I-4", "property": "effective masses", "method": {"name": "HSE06 with spin–orbit coupling and without phonons, as the bare bands' conductivity masses, averaged over each edge's carriers at 300 K", "program": "dft"}, "notes": ["Coordinates of k are in the reciprocal axes of the conventional cell.", "The remaining notes are on the crystal's structure and ground state.", "r²SCAN+rVV10 puts Cu's and Ag's filled d levels too high, so such a compound's gap is typically 0.6 to 1.1 eV too narrow, and can close."], "caution": "Some of these results are doubtful; see the notes after them.", "values": {"electron_mass_mₑ": 0.083, "electron_mass_in_the_lightest_direction_mₑ": 0.068, "electron_mass_in_the_heaviest_direction_mₑ": 0.094, "electron_density_of_states_mass_mₑ": 0.074, "effective_density_of_conduction_states_at_300_K_per_cm3": 5e+17, "hole_mass_mₑ": 0.39, "hole_mass_in_the_lightest_direction_mₑ": 0.27, "hole_mass_in_the_heaviest_direction_mₑ": 0.5, "hole_density_of_states_mass_mₑ": 0.42, "effective_density_of_valence_states_at_300_K_per_cm3": 6.7e+18}, "structure": {"cell": {"a": 5.952, "c": 10.804}, "sites": [["Ag", "2a", 0, 0, 0], ["Ag", "2c", 0, 0.5, 0.25], ["Cu", "2b", 0, 0, 0.5], ["As", "2d", 0, 0.5, 0.75], ["Se", "8g", 0.2141, 0.2526, 0.6219]], "relaxed_in": "r²SCAN+rVV10", "starting_structure": "a calculated one from the Alexandria database"}, "ground_state": {"method": "r²SCAN+rVV10", "program": "dft", "energy_above_hull_meV_per_atom": 35, "magnetic_order": "none"}, "notes_on_the_results": {"notes": ["Electrons at 300 K, from the DFT code's levels in HSE06, with spin–orbit coupling. The sums are on a k-mesh of 138,240 points, which is filled where there are carriers. HSE06's levels were found at 100 distinct points, and give a gap of 0.36 eV. The electrons lie in one valley at Γ. Another minimum is 0.26 eV further from the gap, in two valleys at the zone-boundary point k = (0.5, 0.5, 0).", "Over all their valleys, the conductivity mass is 0.094 mₑ in the ab plane and 0.068 along c, with a harmonic mean of 0.083. The density-of-states mass is 0.074 mₑ, and so the complexity factor is 0.8, which is that mass over the conductivity mass's harmonic mean in all three directions, both unrounded, to the power 3/2. Among the calculated states within 0.1 eV of the edge, the next band lies at least 1.71 eV higher at the same wavevector.", "By our limits, HSE06 was made self-consistent on a thinned k-mesh here. In our tests such a mesh left light masses up to 7% off where the direct gap was under 0.8 eV.", "The least direct gap is only 0.37 eV. Light masses often go nearly as that gap, and then share HSE06's error in it. Their mean at 300 K can be well above the mass at the edge itself.", "Holes at 300 K, from the DFT code's levels in HSE06, with spin–orbit coupling. The sums are on a k-mesh of 37,632 points, which is filled where there are carriers. HSE06's levels were found at 387 distinct points, and give a gap of 0.36 eV. The holes lie in one valley at Γ.", "Over all their valleys, the conductivity mass is 0.50 mₑ in the ab plane and 0.27 along c, with a harmonic mean of 0.39. The density-of-states mass is 0.42 mₑ, and so the complexity factor is 1.1, which is that mass over the conductivity mass's harmonic mean in all three directions, both unrounded, to the power 3/2. Among the calculated states within 0.1 eV of the edge, the next band lies at least 0.09 eV lower at the same wavevector."], "on_the_method": {"known_error": "We have no test on so narrow a gap, and in our tests on 15 crystals without moments and with gaps over 1 eV, HSE06's electron masses were typically 10% from the measured ones, while holes' are less sure."}}, "run_times": {"this_property": ["HSE06 single point with band energies, 2 runs (8 atoms, 75 k-points): 73 s (bands at 3 k-points) and 1.8 min (bands at 4 k-points) on 16 vCPUs (Intel Xeon).", "HSE06 single point (8 atoms, 75 k-points): 39 s on 16 vCPUs (AMD EPYC).", "r²SCAN single point with band energies, 2 runs (8 atoms, 32 k-points, bands at 50 k-points): 15 to 16 s each on 4 vCPUs (AMD EPYC).", "HSE06+SOC single point with band energies, 64 runs (8 atoms, 32 k-points): from 98 s (bands at 1 k-point) to 18 min (bands at 10 k-points) on 16 vCPUs, summing to 7.1 h.", "Together these used 114 vCPU-hours."]}}